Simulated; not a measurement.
{"title": "A matched pair for the selective deposition of Mo: MoCl₅, with phenol as the inhibitor, on TiN(100) and on SiO₂", "precursor": "MoCl₅ [molybdenum pentachloride]", "inhibitor": "phenol", "series": ["Selective deposition: MoCl₅ [molybdenum pentachloride], after each inhibitor, on two surfaces. The first is bare TiN(100), and the second is amorphous SiO₂ with 4.1 OH per nm²"], "method": "Plane-wave PAW DFT, on periodic slabs. Learned potentials quenched any glass and proposed the poses and paths, and r²SCAN+rVV10 refined the lowest, so it gives the structures, bond lengths and charges. The other functionals' energies are single points on those structures, with hybrids only where the slab has a gap. A lower pose or path may exist, and only a few sorts of first reaction were searched. On a layer those were up to three sorts at what is left of the surface, and one attack on the inhibitor.", "known_errors": "Such calculations failed our test of whether they predict a measured selectivity. A kinetic rule, which we fixed beforehand, turned their energies into a call of growth on one surface, on the other, or with no selectivity. It was right for 22 of 50 published cases (44%), where always saying “no selectivity” is right for 25. Of the 25 selective cases it got 6 and had 3 backwards, and it called 9 of the other 25 selective. Where all the functionals agreed it was right for 19 of 38. On 24 further cases it got 11, as does that same guess. This tests the slabs, the energies and that rule together, and says nothing of any one energy's accuracy. The simpler comparisons of rates that are given here weren't tested themselves, and neither they nor the methods' agreement should be read as a forecast of whether or where a film grows. Each surface is one small, ideal patch, which is taken to stay as it is. A rate is that of the most reactive site that was found, however scarce, so a face with few such sites can seem as reactive as one with many. Steps, grain boundaries, dirt, later reactions, the precursor's decomposition in the gas and the growth of nuclei are left out, so a ratio of first steps' rates isn't a film's selectivity. This method's transition states missed our check against measurements: r²SCAN+rVV10 put 18 of 19, mostly of small molecules on silicon and metals, lower against the gas than experiments do, and was off by 0.38 eV on average (76% of their mean size, or 3.7 decades in a rate at 250 °C), and rev-vdW-DF2 by 0.30 eV (59%). A second check judged r²SCAN+rVV10's mean errors by pass marks that we fixed beforehand. Its measurements are mostly of small molecules, and its desorptions mostly of weakly bound ones, near 200 K. The 55 free-energy barriers to desorption from metals were 22% off, mostly too high, which passes, but is no better than guessing one value for all (rev-vdW-DF2 was 30% off, mostly too low, and misses). Without Au and Ag r²SCAN+rVV10's error is 32%, which would miss. The 31 on bare oxides and graphite were 18% off, which passes (rev-vdW-DF2 was 29% off, and misses). The 20 prefactors of desorption were 1.5 decades off, mostly too high, which only just passes, but is no better than guessing one value for all. The 16 free-energy barriers to a first reaction on metals were 26% off, mostly too low, which misses (rev-vdW-DF2 was 26% off, mostly too low, and misses). The 14 free-energy barriers to a layer's decomposition on metals were 51% off, mostly too high, which misses, and is no better than guessing one value for all (rev-vdW-DF2 was 50% off, and misses). The worst was four times too high, in a perfect layer that left its fragments no free site, and 3 more layers gave no value. The 10 chances that a precursor reacts at a collision were 4.2 decades off, too high in 8, which misses, and is no better than guessing one value for all (rev-vdW-DF2 was 4.0 decades off, too high in 8, and misses). About half of those references are our estimates from the dose that saturates a face, whereas the calculation is for its best site. The 12 chances that H₂ or CH₄ reacts at a collision with a metal were 1.6 decades off, too high in 12, which passes (rev-vdW-DF2 was 1.0 decades off, too high in 10, and passes). The 43 full layers' densities were 27% off, which misses. On metals the outcome was right for 42 of 43 molecules that react on heating, and 18 of 27 that leave whole, which misses. Another 5 of its slowest cases hadn't ended. No rate was checked for a precursor of Mo, Ru or Hf, on a native oxide, or for any precursor on a layer. The SiO₂ slab isn't in its lowest form. The values here count from the slab as it was prepared, unless they say otherwise.", "definitions": "Energies are electronic ones, in eV, with no zero-point term. A binding energy, a top and a reaction energy count from the surface and the molecule apart, and are negative where they lie lower. A reaction's top is its highest saddle, or what stands in for one, and its products may lie higher still. Its barrier is that top above the whole molecule's bound state, as it's given. No barrier was searched between that state and the gas or a path's start, so the desorption barrier is taken as the binding's size. A reaction's values are those of the site where its path was followed, and its product may lie lower at another. A table of the fastest reaction's rates takes each method's own fastest at each temperature. But on a layer each reaction's way in from the gas was followed too, and gives the top where it's the harder step. A star marks what is bound to the surface, and ·H a molecule or ligand that has taken up a hydrogen.", "rates": {"about": "Rates are by transition-state theory, from each named method's energies on r²SCAN+rVV10's structures, with a value for each temperature. The spread is the range of the methods' logarithms. rev-vdW-DF2 and optB88-vdW are close kin, so their agreement shows little. Gases are ideal, with their translation, rigid rotation, symmetry number and spin. Calculated vibrations are r²SCAN+rVV10's harmonic ones, of the whole molecule and of the surface's light atoms that it engages. A small imaginary one counts as real, and any under 50 cm⁻¹ is raised to that. Vibrations from the clean face are r²SCAN+rVV10's harmonic ones for the same sort of state without the inhibitor, so they leave out any entropy that crowding takes. Estimated vibrations come from a rule of ours, which turns a gas's rigid motions into soft vibrations and is fitted to calculated ones, so their prefactors are only typical ones. On 919 calculated states, most of them outside that fit, it misses the free energy's thermal part by 12% on average (about 13-fold in a rate at 280 °C), and by far more with bulky ligands, so it's shifted to match a like calculated state where there is one. Every site is taken to cover 0.2 nm², to match the calculated one, to ignore its neighbours and to trap each molecule that strikes it while it's empty. Desorption follows from that by detailed balance. “At once” marks a constant over kT/h, about 10¹³ s⁻¹, where this theory fails and no spread is given. A reaction's rate is how fast an unreacted site is converted for good, if that were its only reaction. A product can fall back until its by-product leaves, or until a further step uses it up, which is assumed to take a second. Only the time that a site spends unreacted is counted, so a rate can exceed that step's. An H atom that splits off an arriving molecule on a metal is assumed not to return. The rate includes the wait for a molecule, so it can't exceed the collisions, and methods that all reach that limit may still differ on the barrier. Tunnelling, other conformers and a weakly bound molecule's free gliding are left out, so the spread isn't the whole error. These are single steps on an ideal face, and not rates of growth.", "celsius": [250, 400, 550], "pressures_Pa": {"precursor": 10, "inhibitor": 100}}, "surfaces": {"TiN(100)": {"is": "bare TiN(100)", "work_function_eV": {"r²SCAN+rVV10": 2.79}}, "SiO₂": {"is": "amorphous SiO₂ with 4.1 OH per nm²", "note": "This is one patch of 1.5 nm² of one glass, whose sites differ from each other and from other patches'. It has strained small rings, and hollows about 5 Å deep.", "slab's_band_edges_from_the_vacuum_eV": {"r²SCAN+rVV10": {"highest_filled": -8.15, "lowest_empty": -1.93}, "HSE06-D3(BJ)": {"highest_filled": -9.09, "lowest_empty": -1.75}}}}, "precursor_on_the_clean_surfaces": {"TiN(100)": {"cell": "1.16 nm², 104 atoms before the gas, 3×3 k-points and 510 eV", "whole_molecule": {"held_by": "4 bonds between its Cl and the face's Ti and 1 bond between its Mo and the face's N", "shortest_distances_Å": {"its Cl to the face's Ti": 2.42, "its Mo to the face's N": 2.23}, "its_most_stretched_bond": "Mo–Cl, by 10%", "bader_charge_of_the_bound_molecule_e": -1.43, "binding_energy_eV": {"r²SCAN+rVV10": -6.57, "rev-vdW-DF2": -5.69, "optB88-vdW": -5.89, "spread": "0.88 eV (13%)"}, "vibrations": "calculated", "desorption": {"log10_prefactor_per_second_at_400_C": 18.9, "log10_rate_constant_per_second": {"r²SCAN+rVV10": [-43.1, -29.3, -20.5], "rev-vdW-DF2": [-34.6, -22.7, -15.1], "optB88-vdW": [-36.6, -24.2, -16.4], "spread": [8.5, 6.6, 5.4]}}}, "fastest_reaction_by_r²SCAN+rVV10_at_400_C": {"equation": "MoCl₅ → MoCl₄* + Cl*", "doubts": ["Some of these results are doubtful; see the notes after them."], "sort": "scission of its Mo–Cl bond", "lengths_at_its_top_Å": {"Mo–Cl, parting": 3.46}, "bader_charge_of_the_gas's_atoms_at_its_end_e": -1.78, "reaction_energy_eV": {"r²SCAN+rVV10": -6.79, "rev-vdW-DF2": -5.97, "optB88-vdW": -6.19, "spread": "0.82 eV (12%)"}, "vibrations": "calculated", "log10_prefactor_per_second_at_400_C": 12.8, "notes_on_the_results": {"doubts": ["By r²SCAN+rVV10 at 400 °C its product mostly falls back, so its rate rests on the assumed further step, and would be higher if that is quicker."]}}}, "SiO₂": {"whole_molecule": {"held_by": "1 bond between its Mo and the face's O and 1 hydrogen bond between its Cl and the face's H", "shortest_distances_Å": {"its Mo to the face's O": 2.28, "its Cl to the face's H": 2.11}, "bader_charge_of_the_bound_molecule_e": -0.04, "binding_energy_eV": {"r²SCAN+rVV10": -1.08, "rev-vdW-DF2": -0.9, "optB88-vdW": -1.18, "HSE06-D3(BJ)": -1.15, "spread": "0.28 eV (26%)"}, "vibrations": "calculated", "desorption": {"log10_prefactor_per_second_at_400_C": 17.6, "log10_rate_constant_per_second": {"r²SCAN+rVV10": [8.3, 10.4, 11.7], "rev-vdW-DF2": [10.0, 11.7, 12.8], "optB88-vdW": [7.4, 9.7, 11.1], "HSE06-D3(BJ)": [7.6, 9.9, 11.3], "spread": [2.6, 2.0, 1.7]}}}, "fastest_reaction_by_r²SCAN+rVV10_at_400_C": {"equation": "O–H* + MoCl₅ → O–MoCl₄* + HCl", "doubts": ["Some of these results are doubtful; see the notes after them."], "sort": "exchange of its Cl with the face's O–H", "lengths_at_its_top_Å": {"O–H, parting": 1.83, "H–Cl, forming": 1.31, "Mo–O, forming": 1.96}, "reaction_energy_with_the_by_product_in_the_gas_eV": {"r²SCAN+rVV10": -0.2, "rev-vdW-DF2": -0.15, "optB88-vdW": -0.4, "HSE06-D3(BJ)": -0.35, "spread": "0.25 eV (125%)"}, "the_same_with_the_product_settled_to_a_lower_form_which_the_rates_do_not_use_eV": {"r²SCAN+rVV10": -0.67, "rev-vdW-DF2": -0.5, "optB88-vdW": -0.65, "HSE06-D3(BJ)": -0.72, "spread": "0.22 eV (33%)"}, "desorption_barrier_of_the_by_product_eV": {"r²SCAN+rVV10": 0.34, "rev-vdW-DF2": 0.31, "optB88-vdW": 0.4, "HSE06-D3(BJ)": 0.37, "spread": "0.09 eV (26%)"}, "vibrations": "calculated", "log10_prefactor_per_second_at_400_C": 13.3, "notes_on_the_results": {"doubts": ["Another proposed path, which might be lower, came to nothing in DFT."]}}, "other_reactions": [{"equation": "MoCl₅ → MoCl₄* + Cl*", "no_result": "DFT followed it, but its top, its product or its rate was unsound, so its values are left out. As calculated it wasn't clearly faster than those that are given, though it might be."}]}}, "inhibitor_on_the_clean_surfaces": {"TiN(100)": {"cell": "1.16 nm², 104 atoms before the gas, 3×3 k-points and 540 eV", "whole_molecule": {"held_by": "1 bond between its O and the face's Ti and 1 hydrogen bond between its H and the face's N", "shortest_distances_Å": {"its O to the face's Ti": 2.41, "its H to the face's N": 2.14}, "bader_charge_of_the_bound_molecule_e": -0.08, "binding_energy_eV": {"r²SCAN+rVV10": -1.13, "rev-vdW-DF2": -0.92, "optB88-vdW": -1.07, "spread": "0.21 eV (19%)"}, "vibrations": "calculated", "desorption": {"log10_prefactor_per_second_at_400_C": 17.0, "log10_rate_constant_per_second": {"r²SCAN+rVV10": [7.3, 9.5, 10.8], "rev-vdW-DF2": [9.2, 11.0, 12.1], "optB88-vdW": [7.8, 9.9, 11.2], "spread": [1.9, 1.5, 1.3]}}}, "fastest_reaction_by_r²SCAN+rVV10_at_400_C": {"equation": "phenol → OPh* + H*, by O–H scission, with the H going to the face's N", "doubts": ["Some of these results are doubtful; see the notes after them."], "sort": "scission of its O–H bond at the face's N", "lengths_at_its_top_Å": {"O–H, parting": 1.19, "H–N, forming": 1.35}, "vibrations": "calculated", "log10_prefactor_per_second_at_400_C": 12.6, "notes_on_the_results": {"doubts": ["By r²SCAN+rVV10 at 400 °C its H could return within a second, so its rate holds only if that H is carried off."]}}, "other_reactions": [{"equation": "phenol → C₆H₅O* + H*, by C–H scission, with the H going to the face's N", "notes_on_the_results": {"doubts": ["At 400 °C its product mostly falls back."]}}, {"equation": "phenol → C₆H₅O* + H*, by C–H scission, on the face's metal atoms", "doubts": ["Some of these results are doubtful; see the notes after them."], "notes_on_the_results": {"doubts": ["Its reaction energy is that of a lower form of the product, to which no way was calculated."]}}]}, "SiO₂": {"whole_molecule": {"held_by": "1 hydrogen bond between its H and the face's O and 1 hydrogen bond between its O and the face's H", "shortest_distances_Å": {"its H to the face's O": 1.74, "its O to the face's H": 1.79}, "bader_charge_of_the_bound_molecule_e": 0.03, "binding_energy_eV": {"r²SCAN+rVV10": -1.14, "rev-vdW-DF2": -1.07, "optB88-vdW": -1.32, "HSE06-D3(BJ)": -1.23, "ωB97M-V": -1.16, "spread": "0.25 eV (22%)"}, "vibrations": "calculated", "desorption": {"log10_prefactor_per_second_at_400_C": 17.9, "log10_rate_constant_per_second": {"r²SCAN+rVV10": [8.2, 10.4, 11.7], "rev-vdW-DF2": [8.8, 10.9, 12.2], "optB88-vdW": [6.5, 9.0, 10.6], "HSE06-D3(BJ)": [7.2, 9.7, 11.1], "ωB97M-V": [8.0, 10.2, 11.6], "spread": [2.3, 1.9, 1.6]}}}, "fastest_reaction_by_r²SCAN+rVV10_at_400_C": {"equation": "OH* + phenol → OPh* + H₂O", "sort": "condensation of its O–H with the face's O–H group", "lengths_at_its_top_Å": {"O–H, parting": 1.28, "Si–O, parting": 1.74, "H–O, forming": 1.14, "Si–O, forming": 1.93}, "desorption_barrier_of_the_by_product_eV": {"r²SCAN+rVV10": 0.59, "rev-vdW-DF2": 0.53, "optB88-vdW": 0.58, "HSE06-D3(BJ)": 0.55, "ωB97M-V": 0.56, "spread": "0.06 eV (10%)"}, "vibrations": "calculated", "log10_prefactor_per_second_at_400_C": 13.3}, "other_reactions": [{"equation": "phenol → OPh* + H*, by O–H scission, opening one of the face's Si–O bonds", "notes_on_the_results": {"doubts": ["At 400 °C its product mostly falls back.", "A path with a saddle 0.32 eV lower was passed over, for its poorer product or its other stages."]}}]}}, "inhibitor_layers": {"TiN(100)": {"form": "a layer of C₆H₅O from phenol, held by O–Ti bonds (phenol → C₆H₅O* + ½ H₂)", "doubts": ["Some of these results are doubtful; see the notes after them."], "molecules_in_the_cell": 10, "molecules_per_nm2": 5.6, "height_Å": 6.7, "bonds_to_the_face": {"O–Ti": {"for_each_molecule": 1.0, "mean_Å": 1.82}}, "share_of_the_face_hidden_from_above": 1.0, "widest_opening_from_above_Å": 0.0, "widest_opening_with_one_missing_Å": 1.2, "energy_of_adding_the_first_eV": {"r²SCAN+rVV10": -1.96, "rev-vdW-DF2": -1.63, "optB88-vdW": -1.84, "spread": "0.33 eV (17%)"}, "notes_on_the_results": {"doubts": ["The program warned of the cell with 6 molecules (density in vacuum).", "The program warned of the cell with 7 molecules (density in vacuum).", "The program warned of the cell with 8 molecules (density in vacuum).", "The program warned of the cell with 9 molecules (density in vacuum).", "The program warned of the cell with 10 molecules (density in vacuum).", "The program warned of the cell with 11 molecules (density in vacuum).", "The program warned of the layer with a hole (density in vacuum)."]}}, "SiO₂": {"form": "a layer of C₆H₅O from phenol, held by O–Si bonds, in place of some of the face's OH (phenol + OH* → C₆H₅O* + H₂O)", "molecules_in_the_cell": 6, "molecules_per_nm2": 4.1, "height_Å": 3.8, "bonds_to_the_face": {"O–Si": {"for_each_molecule": 1.0, "mean_Å": 1.62}}, "share_of_the_face_hidden_from_above": 0.88, "widest_opening_from_above_Å": 2.5, "widest_opening_with_one_missing_Å": 3.1, "energy_of_adding_the_first_eV": {"r²SCAN+rVV10": -0.29, "rev-vdW-DF2": -0.28, "optB88-vdW": -0.41, "HSE06-D3(BJ)": -0.39}, "notes_on_the_results": {"doubts": ["By r²SCAN+rVV10 this form wouldn't be taken up in 100 s at 100 Pa and then stay for a second, between 100 and 300 °C, so the layer may not form."]}}}, "precursor_on_a_full_layer": {"TiN(100)": {"cell": "1.78 nm², with 280 atoms in the slab and its layer, 2×2 k-points and a cutoff of 540 eV", "doubts": ["Some of these results are doubtful; see the notes after them."], "whole_molecule": {"held_by": "the charge that it has traded with the surface, with no bond or hydrogen bond, going by distances", "shortest_distances_Å": {"its Cl to an inhibitor's H": 2.69}, "height_of_its_Mo_above_the_undisturbed_layer's_highest_heavy_atom_Å": 3.7, "bader_charge_of_the_bound_molecule_e": -0.65, "binding_energy_eV": {"r²SCAN+rVV10": -1.31, "rev-vdW-DF2": -1.05, "optB88-vdW": -1.28, "spread": "0.26 eV (20%)"}, "vibrations": "estimated", "desorption": {"log10_prefactor_per_second_at_400_C": 16.8, "log10_rate_constant_per_second": {"r²SCAN+rVV10": [5.6, 8.1, 9.7], "rev-vdW-DF2": [8.1, 10.0, 11.3], "optB88-vdW": [5.8, 8.3, 9.9], "spread": [2.5, 1.9, 1.6]}}}, "notes_on_the_results": {"doubts": ["The bound precursor is partly or wholly an ion, with no bond to the face or the layer. Such ions repel, so this binding holds only for about one to a cell, and doesn't show that they would fill the sites. No hybrid checked that transfer of charge, which semilocal functionals tend to overstate."]}}, "SiO₂": {"note": "These take the layer as given, though r²SCAN+rVV10 doesn't show it to stay at 250 or 400 °C.", "not_searched": ["The layer leaves no site for exchange of its Cl with the face's O–H.", "The clean face's reaction MoCl₅ → MoCl₄* + Cl* wasn't searched here."], "whole_molecule": {"held_by": "no bond or hydrogen bond, going by distances", "shortest_distances_Å": {"its Cl to an inhibitor's H": 2.77}, "height_of_its_Mo_above_the_undisturbed_layer's_highest_heavy_atom_Å": 0.4, "bader_charge_of_the_bound_molecule_e": -0.17, "binding_energy_eV": {"r²SCAN+rVV10": -0.69, "rev-vdW-DF2": -0.61, "optB88-vdW": -0.88, "HSE06-D3(BJ)": -0.78, "spread": "0.27 eV (39%)"}, "vibrations": "estimated", "desorption": {"log10_prefactor_per_second_at_400_C": 16.5, "log10_rate_constant_per_second": {"r²SCAN+rVV10": [11.2, 12.4, 13.2], "rev-vdW-DF2": [12.0, 13.1, "at once"], "optB88-vdW": [9.5, 11.1, 12.0], "HSE06-D3(BJ)": [10.4, 11.8, 12.6], "spread": [2.5, 2.0, null]}}}, "fastest_reaction_by_r²SCAN+rVV10_at_400_C": {"equation": "[C₆H₅O]* + MoCl₅ → Cl* + [C₆H₅O]MoCl₄, where the inhibitor's group is in square brackets", "doubts": ["Some of these results are doubtful; see the notes after them."], "sort": "an attack at the O that anchors the inhibitor, with a ligand going to the face's Si", "lengths_at_its_top_Å": {"Mo–Cl, parting": 2.53, "O–Si, parting": 2.28, "Mo–O, forming": 2.02, "Cl–Si, forming": 2.17}, "reaction_energy_with_the_by_product_in_the_gas_eV": {"r²SCAN+rVV10": 0.43, "rev-vdW-DF2": 0.42, "optB88-vdW": 0.63, "HSE06-D3(BJ)": 0.5, "spread": "0.21 eV (49%)"}, "vibrations": "estimated", "log10_prefactor_per_second_at_400_C": 12.2, "notes_on_the_results": {"doubts": ["The surface without what leaves was built afresh from the undisturbed layer, which gave a lower form than the search's own. No path to that form was searched."]}}}}, "precursor_on_a_layer_with_one_molecule_missing": {"TiN(100)": {"cell": "1.78 nm², with 268 atoms in the slab and its layer, 2×2 k-points and a cutoff of 540 eV", "doubts": ["Some of these results are doubtful; see the notes after them."], "whole_molecule": {"held_by": "the charge that it has traded with the surface, with no bond or hydrogen bond, going by distances", "shortest_distances_Å": {"its Cl to an inhibitor's H": 2.64}, "height_of_its_Mo_above_the_undisturbed_layer's_highest_heavy_atom_Å": 3.5, "bader_charge_of_the_bound_molecule_e": -0.65, "binding_energy_eV": {"r²SCAN+rVV10": -1.35, "rev-vdW-DF2": -1.09, "optB88-vdW": -1.33, "spread": "0.26 eV (19%)"}, "vibrations": "estimated", "desorption": {"log10_prefactor_per_second_at_400_C": 16.8, "log10_rate_constant_per_second": {"r²SCAN+rVV10": [5.2, 7.8, 9.4], "rev-vdW-DF2": [7.7, 9.8, 11.0], "optB88-vdW": [5.4, 8.0, 9.6], "spread": [2.5, 2.0, 1.6]}}}, "notes_on_the_results": {"doubts": ["The bound precursor is partly or wholly an ion, with no bond to the face or the layer. Such ions repel, so this binding holds only for about one to a cell, and doesn't show that they would fill the sites. No hybrid checked that transfer of charge, which semilocal functionals tend to overstate.", "The search took the layer to a lower form. Relaxed alone in r²SCAN+rVV10, it lies 0.45 eV lower for the bound precursor, and that energy counts from it. No barrier to the layer's change was calculated."]}}, "SiO₂": {"note": "These take the layer as given, though r²SCAN+rVV10 doesn't show it to stay at 250 or 400 °C.", "not_searched": ["The clean face's reaction MoCl₅ → MoCl₄* + Cl* wasn't searched here."], "whole_molecule": {"held_by": "no bond or hydrogen bond, going by distances", "shortest_distances_Å": {"its Mo to an inhibitor's C": 3.15}, "height_of_its_Mo_above_the_undisturbed_layer's_highest_heavy_atom_Å": -0.2, "bader_charge_of_the_bound_molecule_e": -0.15, "binding_energy_eV": {"r²SCAN+rVV10": -0.73, "rev-vdW-DF2": -0.61, "optB88-vdW": -0.88, "HSE06-D3(BJ)": -0.81, "spread": "0.27 eV (37%)"}, "vibrations": "estimated", "desorption": {"log10_prefactor_per_second_at_400_C": 16.5, "log10_rate_constant_per_second": {"r²SCAN+rVV10": [10.9, 12.2, 12.9], "rev-vdW-DF2": [12.0, 13.0, "at once"], "optB88-vdW": [9.5, 11.1, 12.1], "HSE06-D3(BJ)": [10.1, 11.6, 12.5], "spread": [2.5, 1.9, null]}}}, "fastest_reaction_by_r²SCAN+rVV10_at_400_C": {"equation": "[C₆H₅O]* + MoCl₅ → Cl* + [C₆H₅O]MoCl₄, where the inhibitor's group is in square brackets", "doubts": ["Some of these results are doubtful; see the notes after them."], "sort": "an attack at the O that anchors the inhibitor, with a ligand going to the face's Si", "lengths_at_its_top_Å": {"Mo–Cl, parting": 2.47, "O–Si, parting": 1.78, "Mo–O, forming": 2.18, "Cl–Si, forming": 2.61}, "vibrations": "calculated and estimated", "log10_prefactor_per_second_at_400_C": 11.3, "notes_on_the_results": {"doubts": ["Its saddle wasn't followed down to the reactants and the products."]}}, "other_reactions": [{"equation": "O–H* + MoCl₅ → O–MoCl₄* + HCl"}]}}, "comparison": {"about": "These are calculated steps on ideal slabs, and no forecast of whether or where a film grows, even where the methods agree. A rule that we built on such steps called 22 of 50 published cases of selective deposition rightly (44%), where always saying “no selectivity” gets 25. What follows comes from the same states as the rates above. The precursor's uptake is how often an empty site gains it for at least a second. Where the bound molecule stays that long, every collision is assumed to count, less any that a calculated saddle before that state turns back. Otherwise it's the collisions times the chance of its likeliest reaction that leaves its central atom there. It has a range where a product can fall back or carry that atom off, or where the whole molecule, if it ignored its neighbours, would fill most sites but leaves within a second, as the further step that uses that state up takes a second or no time. Where r²SCAN+rVV10 has a by-product leave within that second, its calculated exit is the further step, and gives no range. By our own criterion the inhibitor stays where a lone molecule takes the layer's form within 100 s at 100 Pa, and then can't return to the gas within a second. A form that loses an H to a metal, or an acidic one to a bare metallic nitride's N or a metal's adsorbed O (whose hop to the metal is assumed), stays instead unless it's over 0.2 eV uphill in free energy, with that H adsorbed or gone as H₂ at 0.1 Pa, and always where we lack the H's energy. The layer is then taken to be complete, unless heat removes one of its molecules, or takes one over the top of a scission on a metal (other than a β hydrogen's), within a second, which may only thin it, and the precursor then has no rate. Nor has it where a form that wouldn't last crosses such a top, or loses one of two fragments other than H, sooner than it returns to the gas. Otherwise, where no form stays the surface is taken to be clean, though a few molecules may still break there, and where only another form does, whose layer wasn't calculated, the precursor has no rate. A layer is full by our own cut-off on what a further molecule gains, and a missing molecule's site is as it was before the inhibitor came. Further bonds, cross-links and reactions of a molecule's leftover ligands are left out, and only a few sorts of loss were searched. A form that has given off a by-product is assumed not to return, though on a hydroxylated oxide it might, by taking a neighbouring OH's proton.", "the_inhibitor's_fate": {"TiN(100)": {"note": "These leave out its decomposition, which has no calculated rate.", "r²SCAN+rVV10": ["stays unless it decomposes", "stays unless it decomposes", "stays unless it decomposes"], "rev-vdW-DF2": ["stays but may not fill its layer", "stays but may not fill its layer", "stays but may not fill its layer"], "optB88-vdW": ["stays unless it decomposes", "stays unless it decomposes", "stays but may not fill its layer"]}, "SiO₂": {"note": "These leave out its decomposition, which has no calculated rate.", "r²SCAN+rVV10": ["reacts too slowly to stay", "reacts too slowly to stay", "stays"], "rev-vdW-DF2": ["reacts too slowly to stay", "reacts too slowly to stay", "stays"], "optB88-vdW": ["stays", "stays", "stays"], "HSE06-D3(BJ)": ["reacts too slowly to stay", "reacts too slowly to stay", "stays"], "ωB97M-V": ["reacts too slowly to stay", "reacts too slowly to stay", "reacts too slowly to stay"]}}, "log10_of_the_precursor's_uptake_on_TiN(100)_over_that_on_SiO₂": {"without the inhibitor": {"r²SCAN+rVV10": [1.0, 1.8, 2.2], "rev-vdW-DF2": [2.0, 2.5, 2.8], "optB88-vdW": [0.0, 0.4, 1.0], "spread": [2.0, 2.1, 1.8]}}, "at_400_C": {"the inhibitor": "By r²SCAN+rVV10, on TiN(100) the inhibitor stays unless it decomposes, and on SiO₂ it reacts too slowly to stay. On TiN(100) the layer's form lasts only if the H that it loses is carried off. On TiN(100) no rate is given for the layer's loss by heat or H₂. On SiO₂ the inhibitor would react in about 10^2.4 s, so a longer dose or a slightly lower barrier would leave some of it. By optB88-vdW, on SiO₂ it stays.", "without the inhibitor": "By r²SCAN+rVV10, on TiN(100) the precursor binds by 6.6 eV and stays, and is assumed to be taken up at every collision, which is an upper limit, as any barrier on its way in is left out. On SiO₂ the precursor is taken up by reacting (O–H* + MoCl₅ → O–MoCl₄* + HCl), at about 10^2 s⁻¹. On SiO₂ that reaction may have an easier way than the one that is given, so the rate may be too low. Its calculated uptake is at least tenfold faster on TiN(100) by r²SCAN+rVV10 and rev-vdW-DF2, but within tenfold on the two by optB88-vdW. It's over 1 s⁻¹ on both by all 3 methods."}}}